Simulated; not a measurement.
{"formula": "Ca3N2", "space_group": "R-3c", "property": "point defect", "of": {"defect": "Na on Ca's site"}, "method": {"name": "r²SCAN supercell at one k-point, searched from several starting structures in PBEsol, corrected for its size, and set against HSE06's band edges", "program": "VASP 6.6.1, with our DFT code for the band edges and the permittivity, and pydefect 0.10.1 for the correction", "known_error": "Twenty-four acceptors' levels were 0.26 eV from measured ones on average, and mostly too deep, and localised holes were up to 0.8 eV too deep; formation energies were 0.5 eV off for Schottky and Frenkel pairs, nearly all in halides, and a like calculation of neutral oxygen vacancies was 0.8 eV off."}, "notes": ["Charges from +3 to −1 were calculated, in a supercell of 60 atoms whose images lie 10.9 Å apart. There, at one mean-value k-point, away from Γ, VASP relaxed 17 defect structures with PBEsol, and then, with r²SCAN, the best at each charge that the defect held. A relaxation stops, often at its first step in the second functional, once it is predicted to gain under 4 meV more in the first or 8 meV in the second, and that gain is counted. One that runs out of steps may have up to 50 meV left. The size correction (after Kumagai and Oba) uses a static permittivity of 13 to 20 by axis.", "N₂ is taken as no richer than at 1000 K and 1 bar, and all else is at 0 K.", "The remaining notes are on the crystal's structure and ground state.", "A real form can lie above another if it is made at high pressure or temperature. DFT can also misrank two forms, as r²SCAN puts rutile above anatase, and hcp Co above bcc.", "The gap in r²SCAN is typically 20 to 30% too narrow, by our tests."], "caution": "Some of these results are doubtful; see the notes after them.", "values": {"host_band_gap_eV": 1.72, "stable_charges": null, "transition_levels": [{"charges": "+2/+1", "above_valence_band_eV": null, "below_conduction_band_eV": null}, {"charges": "+1/0", "above_valence_band_eV": null, "below_conduction_band_eV": null}, {"charges": "0/-1", "above_valence_band_eV": 0.46, "below_conduction_band_eV": 1.26}], "formation_energy_with_fermi_level_at_valence_band_top_eV": {"+2": 1.33, "+1": null, "0": 2.02, "-1": 2.47}, "formation_energy_with_fermi_level_in_mid_gap_eV": 1.62, "growth_for_these_energies": {"favours_the_defect": "most", "chemical_potentials_from_elements_at_0_K_eV": {"Na": 0.0, "Ca": -0.87}, "in_equilibrium_with": ["N₂ gas at 1000 K and 1 bar", "elemental Na"]}, "unpaired_electrons": {"+2": 1, "+1": 0, "0": 1, "-1": 0}}, "structure": {"cell": {"a": 6.162, "c": 16.507}, "sites": [["Ca", "18e", 0.2991, 0, 0.25], ["N", "12c", 0, 0, 0.1461]], "relaxed_in": "r²SCAN", "starting_structure": "a calculated one from the Materials Project"}, "ground_state": {"method": "r²SCAN", "program": "our DFT code", "energy_above_hull_meV_per_atom": 17, "magnetic_order": "none"}, "notes_on_the_results": {"notes": ["Aligned by the mean electrostatic potential, HSE06's valence-band top lies 0.50 eV below r²SCAN's, and its conduction-band bottom 0.01 eV above r²SCAN's, whose gap is 1.21 eV with the supercell's settings. Unless it is said below, a deep level stays put while those edges move, so its depth changes by that edge's shift.", "At the level (0/−1) the hole is localised on a single N (one with 5 Ca and 1 Na neighbours), though it is at the point of spreading. Its energy is taken from the orbital that it empties, in the distorted cell with that orbital filled, since r²SCAN would spread it out, and moves with the valence-band top from r²SCAN to HSE06. In our tests holes that spread this far over their neighbours came out 0.2 to 0.3 eV too deep in a cell of the usual size.", "At a charge of −1, it has 4 N at 2.49 to 2.71 Å, where Ca had 4 N at 2.40 to 2.52 Å. At a charge of +2, with one unpaired electron and 84% of the atoms' spin on two N, it has 4 N at 2.25 to 2.44 Å, where Ca had 4 N at 2.40 to 2.52 Å, and lies 0.6 Å off the site, and 2 N atoms have moved 1.3 to 1.4 Å off their sites, and two N have formed a bond of 1.36 Å. At a charge of 0 the defect has the localised hole. 37% of its orbital is on one N, with 22% in all on three more N nearby. The first N's 5 bonds to Ca, of 2.33 to 2.50 Å, lengthen by between 0.00 and 0.05 Å, and its bond to Na, of 2.71 Å, lengthens by 0.07 Å.", "The following capture's numbers are only for information, and aren't settled, since the carrier is loosely trapped, and in GaN such a one's emission came out 0.8 eV too low. At a charge of 0 the defect can capture an electron from the conduction-band bottom, which frees 1.26 eV. The atoms then move, by 0.9 amu^½ Å in mass-weighted distance, and give 0.26 eV to phonons, so the emission peaks at 1.00 eV. Of that relaxation, 0.16 eV is the correction for the cell's size, mostly for the ions' polarisation beyond it. The motion and its forces are only those within the cell. By the forces that set off that motion, the phonons' mean energy is 47 meV, and so the Huang–Rhys factor is 5.4. That makes the band 0.26 eV wide at half its height in the cold, and 0.30 eV at 300 K. The two states' parabolas cross 0.98 eV up, which is the classical barrier to capture without light. Any error in HSE06's gap passes into these energies.", "These further numbers aren't settled. A state at a charge of +3 isn't counted, since this method can't put a further, loosely held hole on the same footing as the trapped first one. If it is counted, then by r²SCAN's own states, at +3, +2, +1, 0 and −1, without the trapped one, (+3/−1) lies 0.42 eV above the valence-band top.", "The closed shell at a charge of +1 came out unstable beside a stable open one, from whose structure it wasn't started. So a lower form or spin of it may have been missed, and its energy and levels aren't settled.", "These numbers aren't settled, and are only for information. The charges that came out stable are +2, 0 and −1. With the Fermi level at the valence-band top, the formation energy came out at 2.24 eV at a charge of +1. Counted from the valence-band top, the runs put the level (+2/0) at 0.34 eV.", "Its structure at a charge of +1 isn't described here, and may differ by bonds that are broken or made. Only the nearest neighbours are listed, so longer bonds may be left out.", "The remaining notes are on the crystal's structure and ground state.", "The crystal lies 17 meV per atom above another structure of this formula, one from the Materials Project in space group Ia-3."]}, "run_times": {"this_property": ["Our DFT code, r²SCAN single point (10 atoms, 4×4×4 k-mesh): 5 s on 4 vCPUs (Intel Xeon 6975P-C).", "Our DFT code, HSE06 single point with band energies (10 atoms, 108 k-points, bands at 1 k-point): 48 s on 16 vCPUs (Intel Xeon).", "Our DFT code, r²SCAN single point with band energies (10 atoms, 100 k-points, bands at 4 k-points): 6 s on 4 vCPUs (Intel Xeon).", "Our DFT code, r²SCAN DFPT Γ-point phonons, permittivity and Born charges with their ground state (10 atoms, 5×5×5 k-mesh, further k-points of its own for the field's response): 27 s on 16 vCPUs (AMD EPYC).", "pydefect, finite-size charge corrections, 22 runs: 2 to 5 s each on 4 vCPUs, summing to 56 s.", "Its runs, timed or not, include those on the perfect crystal, and any on an element, but not those behind its hull of competing phases."]}}